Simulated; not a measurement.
{"material": "amorphous Al₂O₃ on monolayer WSe₂", "family": "amorphous insulators on monolayer channels", "design": {"channel": "WSe2", "host": "Al", "guest": null, "share": 0.4, "nitrogen": 0}, "what": "one periodic stack of amorphous Al₂O₃ and monolayer WSe₂, with two interfaces", "formula": "Al58W12H8O91Se24", "method": "A stack is periodic, with one perfect trigonal prismatic sheet of 12 formula units between the two faces of a film of the insulator. The film was melted and quenched alone by the learned potential PET-MAD, with every mass set to 25 u, and four hydrogens on each face, which extra anions balance (two H₂O in an oxide). Restraints kept it within 21 Å, the anions apart, and each hydrogen on an anion near its face. That potential, with D3's dispersion, laid the sheet on the film and set the stack's height. Then r²SCAN+rVV10 relaxed its atoms for up to about eight steps at Γ, and r²SCAN at one other k-point lined up the sheet and the film's middle by the potentials at their atoms. The insulator's edges are medians over 6 cells of the glass alone, which PET-MAD quenched and r²SCAN relaxed. They are from PBE0 with 1/ε∞ of exact exchange, in one snapshot of PET-MAD's zero-point and 300 K vibrations. The sheet is cut from the 2H crystal, as r²SCAN+rVV10 relaxes that. Its edges are the free sheet's in HSE06, each moved as spin–orbit coupling moves r²SCAN's. The code is our DFT code, but for the crystal, the spin–orbit shifts and the glass's ε∞, which are VASP's.", "check_against_measurements": {"summary": "This method failed its check, against 20 barriers for holes by photoemission on MoS₂ and WS₂ of one or more layers. A change of insulator was 1.31 eV off (root mean square), where 0.5 was allowed and predicting no change gives 1.28. The values were 1.0 eV off, and the worst, one each of TiO₂ and ZnO, 2.5 eV. Three changes of channel on silica were 0.95 eV off, against 0.57. Six conduction edges by internal photoemission were from 0.4 eV too low to 1.4 eV too high. These figures are from before hydrogen was tethered to the anions in the melt. The channel's gap, which the barrier for electrons subtracts, is unchecked, as are the density, the permittivity and the bonds.", "properties": {}}, "caveats": ["The barriers rest on the dipoles of the film's faces, which the potential and the assumed amount of hydrogen set, and the standard errors leave that out. The potential feels no long-range field, and nothing keeps a film unpolarised. So a stack's barriers are for the film's middle, between faces whose own can differ by 2 eV. An insulator that is grown on a sheet may meet it quite differently, and its screening of the sheet's gap isn't included.", "A stack has a gap if r²SCAN gives it over 0.3 eV at its one k-point. The others are averaged in, and the mean is unsound if they are the majority.", "By our own rule, a cell is partly crystallised if its cations' strongest Bragg peak is over half a perfect crystal's. Glassy ones have 0.15 to 0.4 of it, and some lie between.", "The hybrid's gaps of these glasses can miss those of real films by about 2 eV either way. Silica's is 9.9 eV against a measured 8.9 (Afanas'ev and Stesmans, 2000).", "The quick quench leaves defects in some films, such as molecules of water, or silicon with under four anions."], "this_stack": {"electron_barrier_ev": 1.604, "hole_barrier_ev": 3.883, "r2scan_gap_at_one_k_point_ev": 2.281}, "mean_of_all_stacks": {"electron_barrier_ev": 1.333, "hole_barrier_ev": 4.154, "percent_with_a_gap": 100.0}, "partly_crystallised": false, "strongest_bragg_peak_of_the_cations": 0.206, "closest_pair_across_without_hydrogen": {"atoms": "Se–O", "angstrom": 3.17}, "hydrogens_on_no_anion": 0, "quench_ps": 14.7, "structure_from_learned_potential": {"lattice_angstrom": [[11.424, 0.0, 0.0], [-5.712, 9.894, 0.0], [0.0, 0.0, 26.774]], "sites_fractional": [["W", 0.1808, 0.6637, 0.0619], ["Se", 0.8467, 0.3303, 0.9995], ["Se", 0.8463, 0.3298, 0.1236], ["W", 0.3469, 0.9971, 0.0617], ["Se", 0.0143, 0.6634, 0.9999], ["Se", 0.0137, 0.6644, 0.1236], ["W", 0.1798, 0.1633, 0.0621], ["Se", 0.8463, 0.8296, 0.9992], ["Se", 0.8494, 0.8318, 0.1225], ["W", 0.3461, 0.497, 0.0628], ["Se", 0.0144, 0.1644, 0.9994], ["Se", 0.0126, 0.1632, 0.1237], ["W", 0.5133, 0.8304, 0.0617], ["Se", 0.1811, 0.4972, 0.9998], ["Se", 0.1787, 0.4969, 0.1243], ["W", 0.5139, 0.3299, 0.0624], ["Se", 0.1814, 0.9984, 0.9993], ["Se", 0.18, 0.9965, 0.1238], ["W", 0.6806, 0.6633, 0.0619], ["Se", 0.3476, 0.3315, 0.0014], ["Se", 0.3464, 0.3297, 0.1248], ["W", 0.8472, 0.9975, 0.0611], ["Se", 0.5132, 0.6622, 0.0006], ["Se", 0.514, 0.6646, 0.1241], ["W", 0.6796, 0.1634, 0.0614], ["Se", 0.3472, 0.8302, 0.9996], ["Se", 0.347, 0.8306, 0.1241], ["W", 0.8467, 0.4967, 0.0618], ["Se", 0.5133, 0.164, 0.9995], ["Se", 0.5135, 0.1627, 0.1241], ["W", 0.0149, 0.8312, 0.061], ["Se", 0.6796, 0.4964, 0.0], ["Se", 0.681, 0.4975, 0.1241], ["W", 0.0136, 0.3305, 0.0617], ["Se", 0.6794, 0.9962, 0.9992], ["Se", 0.6807, 0.9972, 0.1233], ["O", 0.6314, 0.6973, 0.4737], ["Al", 0.9054, 0.4237, 0.5165], ["O", 0.8312, 0.7682, 0.8466], ["O", 0.885, 0.7018, 0.7202], ["Al", 0.5733, 0.1848, 0.6159], ["O", 0.0071, 0.6429, 0.6471], ["O", 0.195, 0.5434, 0.449], ["O", 0.8483, 0.0352, 0.8406], ["O", 0.1926, 0.6359, 0.5527], ["Al", 0.9169, 0.0925, 0.408], ["Al", 0.3138, 0.0301, 0.6859], ["O", 0.8564, 0.1827, 0.746], ["Al", 0.6066, 0.4249, 0.5809], ["O", 0.0798, 0.6895, 0.3927], ["Al", 0.5571, 0.627, 0.5334], ["Al", 0.6655, 0.8253, 0.2801], ["Al", 0.1734, 0.1083, 0.3545], ["O", 0.558, 0.9986, 0.8], ["Al", 0.8824, 0.0612, 0.7114], ["Al", 0.8029, 0.7867, 0.4572], ["O", 0.0891, 0.8849, 0.4535], ["O", 0.5021, 0.301, 0.4483], ["Al", 0.9045, 0.3241, 0.3854], ["Al", 0.9108, 0.5826, 0.417], ["O", 0.5387, 0.2165, 0.8636], ["O", 0.4367, 0.4974, 0.2959], ["O", 0.7917, 0.9194, 0.7513], ["O", 0.0124, 0.0844, 0.4698], ["O", 0.6565, 0.7478, 0.5797], ["O", 0.2598, 0.8039, 0.4799], ["O", 0.9147, 0.2803, 0.6262], ["O", 0.9651, 0.5825, 0.4792], ["O", 0.181, 0.9599, 0.3427], ["O", 0.036, 0.1199, 0.6839], ["O", 0.8885, 0.8183, 0.6256], ["Al", 0.3884, 0.0649, 0.3458], ["O", 0.8057, 0.4103, 0.4011], ["O", 0.6689, 0.1553, 0.6728], ["O", 0.5997, 0.4985, 0.8715], ["Al", 0.4345, 0.922, 0.4461], ["O", 0.3792, 0.4721, 0.6996], ["O", 0.9936, 0.2738, 0.4266], ["O", 0.7717, 0.9839, 0.6556], ["O", 0.606, 0.45, 0.36], ["Al", 0.0937, 0.0734, 0.6327], ["O", 0.5116, 0.0642, 0.488], ["O", 0.4142, 0.071, 0.6347], ["O", 0.3427, 0.9636, 0.4033], ["Al", 0.4098, 0.8781, 0.7688], ["O", 0.7675, 0.0415, 0.5072], ["O", 0.0923, 0.2581, 0.8148], ["O", 0.2393, 0.7604, 0.2603], ["Al", 0.8612, 0.7396, 0.5648], ["O", 0.3166, 0.2956, 0.884], ["O", 0.3693, 0.2122, 0.7056], ["O", 0.713, 0.9864, 0.3052], ["Al", 0.0306, 0.2844, 0.5812], ["Al", 0.1624, 0.5856, 0.3865], ["Al", 0.4845, 0.3319, 0.8614], ["Al", 0.2846, 0.5684, 0.585], ["Al", 0.6813, 0.629, 0.3666], ["Al", 0.0948, 0.7589, 0.4939], ["O", 0.569, 0.9426, 0.4017], ["O", 0.5318, 0.2535, 0.5591], ["O", 0.1351, 0.9501, 0.6617], ["Al", 0.07, 0.6491, 0.5876], ["O", 0.9994, 0.1083, 0.5769], ["O", 0.9343, 0.4855, 0.5772], ["Al", 0.1516, 0.0613, 0.4693], ["O", 0.014, 0.3482, 0.5218], ["O", 0.698, 0.3687, 0.6238], ["O", 0.7281, 0.8323, 0.2215], ["O", 0.2527, 0.3408, 0.4862], ["O", 0.0355, 0.7638, 0.5543], ["Al", 0.7602, 0.1205, 0.6296], ["Al", 0.6797, 0.1262, 0.5152], ["O", 0.6, 0.7477, 0.8021], ["Al", 0.8702, 0.4375, 0.64], ["Al", 0.9901, 0.7807, 0.6708], ["O", 0.5143, 0.4357, 0.6356], ["Al", 0.3513, 0.3198, 0.4382], ["O", 0.3082, 0.6348, 0.6417], ["O", 0.4744, 0.4425, 0.5431], ["O", 0.6137, 0.2443, 0.7636], ["O", 0.0164, 0.091, 0.358], ["Al", 0.6145, 0.161, 0.822], ["Al", 0.1194, 0.3698, 0.4693], ["O", 0.3115, 0.6718, 0.3516], ["O", 0.287, 0.1468, 0.5134], ["Al", 0.4953, 0.301, 0.7518], ["Al", 0.7769, 0.8627, 0.8164], ["Al", 0.432, 0.3798, 0.3358], ["Al", 0.8892, 0.4453, 0.8418], ["Al", 0.3239, 0.6037, 0.7024], ["Al", 0.3517, 0.3208, 0.6625], ["O", 0.7463, 0.7355, 0.3117], ["O", 0.8, 0.1544, 0.3723], ["O", 0.2549, 0.2137, 0.6129], ["O", 0.458, 0.9736, 0.3137], ["Al", 0.2011, 0.5683, 0.8032], ["Al", 0.5562, 0.5392, 0.6882], ["Al", 0.7654, 0.5974, 0.855], ["O", 0.8436, 0.4218, 0.7081], ["O", 0.0532, 0.4933, 0.836], ["O", 0.2393, 0.1512, 0.4166], ["Al", 0.4276, 0.6132, 0.335], ["O", 0.4561, 0.7748, 0.7267], ["O", 0.8051, 0.2632, 0.8326], ["O", 0.3242, 0.9416, 0.7359], ["Al", 0.1672, 0.868, 0.3965], ["O", 0.7888, 0.9092, 0.421], ["Al", 0.3047, 0.6754, 0.4951], ["Al", 0.7306, 0.8179, 0.635], ["O", 0.5102, 0.7585, 0.8972], ["Al", 0.9229, 0.2088, 0.8097], ["O", 0.3604, 0.4168, 0.3877], ["O", 0.6565, 0.1095, 0.5805], ["Al", 0.9016, 0.0222, 0.5211], ["O", 0.3338, 0.7424, 0.8146], ["O", 0.6205, 0.4708, 0.7314], ["O", 0.816, 0.6703, 0.4122], ["O", 0.3219, 0.5183, 0.8285], ["O", 0.736, 0.576, 0.5537], ["Al", 0.4611, 0.1861, 0.5022], ["O", 0.4925, 0.7505, 0.2883], ["O", 0.4548, 0.782, 0.463], ["O", 0.5675, 0.6881, 0.3781], ["O", 0.857, 0.5302, 0.893], ["O", 0.8808, 0.8542, 0.516], ["O", 0.812, 0.5179, 0.8046], ["Al", 0.3707, 0.7997, 0.3], ["Al", 0.8026, 0.5375, 0.7399], ["O", 0.4019, 0.3176, 0.8008], ["Al", 0.6165, 0.8007, 0.7389], ["O", 0.1878, 0.544, 0.7404], ["O", 0.5683, 0.1796, 0.3645], ["Al", 0.3013, 0.3095, 0.5503], ["O", 0.6382, 0.7145, 0.6867], ["O", 0.2085, 0.3892, 0.5831], ["O", 0.3491, 0.2022, 0.3282], ["Al", 0.6268, 0.0533, 0.351], ["Al", 0.624, 0.3289, 0.3987], ["O", 0.0338, 0.456, 0.3551], ["Al", 0.7448, 0.2476, 0.7258], ["Al", 0.2649, 0.3428, 0.8254], ["O", 0.3976, 0.622, 0.5353], ["Al", 0.5987, 0.8119, 0.4278], ["Al", 0.4504, 0.6919, 0.839], ["O", 0.7559, 0.294, 0.4956], ["H", 0.1692, 0.6679, 0.257], ["H", 0.8083, 0.0457, 0.312], ["H", 0.8054, 0.7302, 0.2872], ["H", 0.666, 0.7661, 0.1984], ["H", 0.4829, 0.8212, 0.9083], ["H", 0.9134, 0.5683, 0.922], ["H", 0.8955, 0.0452, 0.8716], ["H", 0.3013, 0.3171, 0.9173]]}, "structure_after_r2scan": {"lattice_angstrom": [[11.424, 0.0, 0.0], [-5.712, 9.894, 0.0], [0.0, 0.0, 26.774]], "sites_fractional": [["W", 0.2197, 0.6575, 0.061], ["Se", 0.8865, 0.3252, 0.9984], ["Se", 0.8862, 0.3243, 0.1231], ["W", 0.3863, 0.992, 0.0612], ["Se", 0.0528, 0.6579, 0.9987], ["Se", 0.0533, 0.6582, 0.1233], ["W", 0.2188, 0.1571, 0.0614], ["Se", 0.8856, 0.8236, 0.9985], ["Se", 0.8877, 0.8256, 0.1228], ["W", 0.3868, 0.4923, 0.0616], ["Se", 0.0533, 0.1582, 0.9985], ["Se", 0.0519, 0.1576, 0.1234], ["W", 0.5537, 0.8247, 0.0608], ["Se", 0.2208, 0.4915, 0.9985], ["Se", 0.2192, 0.4914, 0.1236], ["W", 0.5538, 0.3242, 0.0618], ["Se", 0.2201, 0.992, 0.9985], ["Se", 0.2195, 0.991, 0.1238], ["W", 0.719, 0.6574, 0.0614], ["Se", 0.3875, 0.3251, 0.0002], ["Se", 0.3859, 0.3243, 0.1238], ["W", 0.8859, 0.9916, 0.0606], ["Se", 0.5534, 0.6573, 0.9987], ["Se", 0.5529, 0.6588, 0.1239], ["W", 0.7194, 0.1579, 0.0605], ["Se", 0.3864, 0.8255, 0.9991], ["Se", 0.3867, 0.8246, 0.1233], ["W", 0.8858, 0.4914, 0.0611], ["Se", 0.5526, 0.1583, 0.9986], ["Se", 0.5536, 0.1572, 0.1238], ["W", 0.0538, 0.8252, 0.0608], ["Se", 0.7178, 0.4905, 0.9992], ["Se", 0.7202, 0.4915, 0.1241], ["W", 0.0535, 0.325, 0.0608], ["Se", 0.7192, 0.9911, 0.998], ["Se", 0.7199, 0.9923, 0.1229], ["O", 0.6218, 0.6904, 0.4748], ["Al", 0.9098, 0.4428, 0.5266], ["O", 0.8105, 0.7686, 0.843], ["O", 0.8634, 0.7045, 0.7181], ["Al", 0.5487, 0.1758, 0.6152], ["O", 0.0569, 0.7068, 0.6582], ["O", 0.1945, 0.5443, 0.4452], ["O", 0.8275, 0.0348, 0.8396], ["O", 0.1855, 0.6543, 0.544], ["Al", 0.9106, 0.0888, 0.4104], ["Al", 0.2949, 0.0387, 0.6885], ["O", 0.8421, 0.1869, 0.7461], ["Al", 0.6012, 0.4249, 0.5802], ["O", 0.0708, 0.6833, 0.3934], ["Al", 0.5405, 0.6256, 0.5334], ["Al", 0.6663, 0.8292, 0.2801], ["Al", 0.162, 0.0954, 0.3572], ["O", 0.544, 0.0013, 0.7963], ["Al", 0.8689, 0.0681, 0.7101], ["Al", 0.7946, 0.7809, 0.4612], ["O", 0.0887, 0.8781, 0.4603], ["O", 0.4942, 0.2986, 0.448], ["Al", 0.8947, 0.3194, 0.3887], ["Al", 0.9062, 0.5834, 0.4217], ["O", 0.515, 0.2113, 0.8625], ["O", 0.4271, 0.4941, 0.2975], ["O", 0.7752, 0.9254, 0.7493], ["O", 0.0029, 0.0755, 0.4712], ["O", 0.6214, 0.7387, 0.5821], ["O", 0.2577, 0.8023, 0.4686], ["O", 0.888, 0.2653, 0.621], ["O", 0.962, 0.5859, 0.484], ["O", 0.175, 0.9489, 0.3489], ["O", 0.0224, 0.1424, 0.6814], ["O", 0.877, 0.8184, 0.6252], ["Al", 0.3819, 0.064, 0.3467], ["O", 0.7989, 0.4084, 0.4062], ["O", 0.6568, 0.153, 0.6734], ["O", 0.5881, 0.496, 0.8704], ["Al", 0.4404, 0.9303, 0.4458], ["O", 0.3663, 0.4914, 0.6884], ["O", 0.9846, 0.2696, 0.4301], ["O", 0.7587, 0.9804, 0.6542], ["O", 0.5975, 0.4477, 0.3606], ["Al", 0.0861, 0.0894, 0.6337], ["O", 0.5167, 0.074, 0.4869], ["O", 0.3939, 0.0649, 0.6379], ["O", 0.3501, 0.9808, 0.4063], ["Al", 0.3926, 0.8821, 0.7663], ["O", 0.7727, 0.0563, 0.5141], ["O", 0.0739, 0.2563, 0.815], ["O", 0.2452, 0.7648, 0.2543], ["Al", 0.876, 0.7373, 0.5674], ["O", 0.3009, 0.3018, 0.8841], ["O", 0.3557, 0.2241, 0.705], ["O", 0.71, 0.9911, 0.3045], ["Al", 0.0197, 0.2817, 0.5806], ["Al", 0.1514, 0.5809, 0.3833], ["Al", 0.4665, 0.3315, 0.8615], ["Al", 0.2581, 0.5634, 0.5782], ["Al", 0.6728, 0.6257, 0.3689], ["Al", 0.1065, 0.7504, 0.5031], ["O", 0.5576, 0.9319, 0.3986], ["O", 0.5117, 0.2492, 0.5598], ["O", 0.1196, 0.9741, 0.6676], ["Al", 0.1035, 0.6697, 0.6035], ["O", 0.9977, 0.111, 0.5769], ["O", 0.9542, 0.5051, 0.5902], ["Al", 0.1421, 0.0523, 0.4716], ["O", 0.0194, 0.3676, 0.5242], ["O", 0.6842, 0.3554, 0.6202], ["O", 0.741, 0.8497, 0.2233], ["O", 0.2421, 0.3385, 0.4875], ["O", 0.0459, 0.769, 0.5611], ["Al", 0.7331, 0.1057, 0.628], ["Al", 0.6772, 0.1342, 0.5194], ["O", 0.5793, 0.7513, 0.7972], ["Al", 0.8465, 0.4015, 0.6386], ["Al", 0.9852, 0.7998, 0.6746], ["O", 0.5121, 0.4381, 0.6356], ["Al", 0.3388, 0.3125, 0.4396], ["O", 0.2434, 0.6321, 0.6334], ["O", 0.4699, 0.4446, 0.5429], ["O", 0.5967, 0.2475, 0.7629], ["O", 0.0065, 0.0829, 0.3599], ["Al", 0.5954, 0.1608, 0.8211], ["Al", 0.1143, 0.3747, 0.4698], ["O", 0.3015, 0.6691, 0.3484], ["O", 0.2807, 0.1476, 0.5131], ["Al", 0.4807, 0.3073, 0.7517], ["Al", 0.7559, 0.8636, 0.8135], ["Al", 0.4201, 0.3749, 0.3371], ["Al", 0.8746, 0.4481, 0.8386], ["Al", 0.3002, 0.6148, 0.6936], ["Al", 0.3442, 0.3316, 0.6594], ["O", 0.7392, 0.7337, 0.314], ["O", 0.7907, 0.1491, 0.376], ["O", 0.2501, 0.2184, 0.6115], ["O", 0.4504, 0.9729, 0.3137], ["Al", 0.185, 0.5679, 0.7977], ["Al", 0.5455, 0.5475, 0.6858], ["Al", 0.7513, 0.5993, 0.8521], ["O", 0.8268, 0.4198, 0.7054], ["O", 0.0367, 0.491, 0.8302], ["O", 0.227, 0.1447, 0.4188], ["Al", 0.4225, 0.6154, 0.3341], ["O", 0.4371, 0.7826, 0.7189], ["O", 0.7865, 0.2645, 0.8319], ["O", 0.3065, 0.9521, 0.7389], ["Al", 0.1743, 0.8626, 0.4051], ["O", 0.7804, 0.9062, 0.4255], ["Al", 0.3048, 0.6787, 0.4891], ["Al", 0.7189, 0.8149, 0.6326], ["O", 0.4927, 0.7472, 0.8944], ["Al", 0.9051, 0.2093, 0.8101], ["O", 0.3491, 0.4093, 0.3893], ["O", 0.6221, 0.0899, 0.5817], ["Al", 0.8961, 0.0178, 0.5234], ["O", 0.318, 0.7421, 0.8099], ["O", 0.6032, 0.4755, 0.7307], ["O", 0.8072, 0.667, 0.4151], ["O", 0.3037, 0.5176, 0.824], ["O", 0.7416, 0.5765, 0.5584], ["Al", 0.4539, 0.1858, 0.5014], ["O", 0.4931, 0.754, 0.289], ["O", 0.4685, 0.7999, 0.4704], ["O", 0.557, 0.6831, 0.3797], ["O", 0.8528, 0.5419, 0.8888], ["O", 0.8703, 0.8478, 0.5203], ["O", 0.7958, 0.518, 0.8013], ["Al", 0.3676, 0.8008, 0.2978], ["Al", 0.787, 0.54, 0.7367], ["O", 0.3847, 0.3191, 0.8008], ["Al", 0.5985, 0.809, 0.7346], ["O", 0.172, 0.5463, 0.7349], ["O", 0.5669, 0.1814, 0.3633], ["Al", 0.2959, 0.3092, 0.5497], ["O", 0.6268, 0.721, 0.6858], ["O", 0.1979, 0.3896, 0.5855], ["O", 0.3372, 0.1958, 0.3295], ["Al", 0.6207, 0.0519, 0.3505], ["Al", 0.6175, 0.3283, 0.3986], ["O", 0.0215, 0.4453, 0.3552], ["Al", 0.7274, 0.2464, 0.7266], ["Al", 0.2466, 0.3423, 0.825], ["O", 0.3757, 0.6084, 0.5314], ["Al", 0.5936, 0.8095, 0.4286], ["Al", 0.4319, 0.6899, 0.8356], ["O", 0.7584, 0.3075, 0.51], ["H", 0.1777, 0.674, 0.2463], ["H", 0.8055, 0.0504, 0.311], ["H", 0.8193, 0.7473, 0.2968], ["H", 0.7362, 0.7737, 0.2062], ["H", 0.4623, 0.8017, 0.9108], ["H", 0.9131, 0.582, 0.9167], ["H", 0.8705, 0.0413, 0.8713], ["H", 0.284, 0.3238, 0.917]]}, "definitions": "The barrier for holes is the channel's valence edge less the insulator's, and that for electrons is the insulator's conduction edge less the channel's. By our own rule, the glass's valence edge passes over one filled level for every 20 anions, which in oxides usually puts it 0.2 to 0.7 eV under the highest, and with nitrogen can put it further. Its conduction edge passes over up to as many empty levels that are spread over fewer than ten atoms.", "run_times": ["r²SCAN and HSE06 on the channel in our DFT code, 2 runs (3 to 12 atoms): 24 to 45 s each on 16 vCPUs (AMD EPYC, Intel Xeon).", "melt, quench and vibrations of the glass with PET-MAD, 6 runs (125 atoms): 1,840 to 2,189 s each on 4 vCPUs (Intel Xeon).", "r²SCAN relaxation of the glass in our DFT code, 6 runs (125 atoms): 111 to 282 s each on 16 vCPUs (AMD EPYC, Intel Xeon).", "levels of the glass in our DFT code, once with HSE06 and twice with dielectric-dependent PBE0, 6 runs (125 atoms): 141 to 354 s each on 16 vCPUs (AMD EPYC, Intel Xeon).", "melt and quench of the film with PET-MAD, 16 runs (157 atoms): 1,715 to 5,771 s each on 4 vCPUs (AMD EPYC).", "relaxation of the sheet on the film with PET-MAD and D3, 16 runs (193 atoms): 597 to 921 s each on 4 vCPUs (AMD EPYC).", "r²SCAN+rVV10 relaxation of the stack in our DFT code, 16 runs (193 atoms): 70 to 779 s each on 16 vCPUs (AMD EPYC, Intel Xeon)."]}